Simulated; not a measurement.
{"formula": "Ga3VO7", "space_group": "R3m", "property": "Pockels effect", "method": {"name": "r²SCAN perturbation theory for χ⁽²⁾, the Raman tensors, the Born charges and the vibrations at Γ, in a clamped cell at 0 K and at low optical frequency", "program": "The DFT code, with our own scripts for combining those by Veithen, Gonze and Ghosez's formula", "known_error": "In our tests on ten bulk crystals with gaps over 1.5 eV in r²SCAN, a main entry was typically 16% from the measured one and 0.6 to 1.3 times it, but three or four times off against films of AlN and GaN, and other entries were rougher."}, "notes": ["r is in Voigt's notation, with x along a and z along c. Symmetry gives the entries that aren't listed, and all change sign in the inverted crystal.", "Each largest value is over all polarisations of the light and directions of the field. The field's sense, which isn't given, is the one that makes r positive, and its parts' signs follow that.", "A field E changes the refractive index n by −n³rE/2.", "The remaining notes are on the crystal's structure and ground state.", "In our tests on thirteen oxides of pentavalent V, the gap in r²SCAN was from 13% narrower than the measured one to 30% wider, and more often wider."], "values": {"largest_r_pm_per_V": 4.62, "largest_n3r_pm_per_V": 35.3, "largest_n3r_over_the_permittivity_along_the_field_pm_per_V": 4.17, "of_the_largest_r": {"light_polarised": "along c", "field": "along c", "electrons_part_pm_per_V": 2.58, "ions_part_pm_per_V": 2.04, "clamped_permittivity_along_the_field": 8.46, "vibrations_that_give_most": [{"frequency_cm-1": 383, "part_pm_per_V": 1.4, "kinetic_energy": "38% on O, 35% on Ga and 27% on V"}, {"frequency_cm-1": 573, "part_pm_per_V": 0.73, "kinetic_energy": "79% on O and 13% on V"}, {"frequency_cm-1": 1014, "part_pm_per_V": 0.44, "kinetic_energy": "96% on O"}]}, "r_pm_per_V": {"r33": -4.62, "r22": 1.05, "r51": 0.68, "r13": 0.42}, "electrons_parts_pm_per_V": {"r33": -2.58, "r22": 0.6, "r51": 0.26, "r13": 0.26}, "ions_parts_pm_per_V": {"r33": -2.04, "r22": 0.45, "r51": 0.42, "r13": 0.16}, "refractive_indices_for_light_polarised": {"across c": 1.97, "along c": 1.969}}, "structure": {"cell": {"a": 8.074, "c": 6.941}, "sites": [["Ga", "9b", 0.1253, 0.8747, 0], ["V", "3a", 0, 0, 0.594], ["O", "3a", 0, 0, 0.8521], ["O", "9b", 0.2031, 0.7969, 0.774], ["O", "9b", 0.2201, 0.7799, 0.1869]], "relaxed_in": "r²SCAN", "starting_structure": "a calculated one, made by putting other elements into a structure from the Materials Project or the Crystallography Open Database and relaxing it with the learned potential PET-OMat"}, "ground_state": {"method": "r²SCAN", "program": "dft", "energy_above_hull_meV_per_atom": 22, "magnetic_order": "none"}, "notes_on_the_results": {"notes": ["The electrons' response keeps r²SCAN's own gap, which is about 3.9 eV on its k-mesh, though a mesh can miss the band edges. The cell is clamped, as above its acoustic resonances, so the part that a piezoelectric strain adds is left out.", "The product n³r is largest for about the same light and field as r.", "The ratio of n³r to the clamped permittivity along the field is largest for about the same light and field as r."]}, "run_times": {"this_property": ["r²SCAN DFPT Raman tensors and χ⁽²⁾ with their ground state (11 atoms, 3×3×3 k-mesh, 4×4×4 k-mesh for the density and further k-points of its own for the field's response): 40 s on 16 vCPUs (AMD EPYC).", "r²SCAN DFPT Γ-point phonons, permittivity and Born charges with their ground state (11 atoms, 100 k-points, further k-points of its own for the field's response): 16 s on 16 vCPUs (AMD EPYC).", "Together these used 15 vCPU-minutes."]}}